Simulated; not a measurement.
{"material": "amorphous SiO₂/largely crystalline HfO₂ with an oxide layer of 50% Li and 50% Lu", "family": "dipole layers between amorphous silica and largely crystalline hafnia", "design": {"dopant": "Li", "codopant": "Lu", "share": 50}, "added_cations_1e14_per_cm2": {"Li": 3.63, "Lu": 3.63}, "method": "Learned potentials made this structure. NEP89 quenched the two films, and PET-MAD relaxed them, and then, with every mass set to 25 u, melted the middle of the stack at 5000 K, held it at 3200 K for 4.5 ps, cooled it to 1400 K in 9 ps and then to 100 K, and relaxed it. r²SCAN at 500 eV (PAW, Γ point, dipole correction) then relaxed it for up to 12 steps, towards 0.12 eV/Å. Atoms tagged 0 stayed where the potentials put them, and those tagged 2 moved as one body. The undoped stacks' and crystalline oxides' values were calculated beforehand in the DFT code, with the same PAW files. A threshold shift is the vacuum step of a blank, which is the same stack with a layer of HfO₂, less this stack's.", "check_against_measurements": "This method missed its check: for six elements, differences between mean shifts were 0.32 V off, where 0.25 was allowed and predicting no change gives 0.44. That supports a large change's direction, and not its size. The other quantities are unchecked. No measured shift was compared for Li. No measured shift was compared for Lu.", "limits": "There is no silicon channel, gate metal or fixed charge, and the layer was put at the interface by hand. The potentials have no explicit long-range electrostatics. PET-MAD's energies favour large dipoles more than r²SCAN's do, so it probably exaggerates differences between layers. The slab's free faces can set its gap. The melt's height is fixed by an assumed volume for each oxide, which the added thickness mostly repeats.", "note": "This is one small glass. Its step scatters from glass to glass by 0.6 to 1.2 V, depending on the layer, so only the mean of many is a prediction. A state's shares are as the DFT code divides it among the atoms, and another division would give other shares.", "zero_of_the_shifts": "The blank only adds HfO₂ to HfO₂, which should shift nothing, yet its vacuum step lies 0.26 ± 0.05 V from that of the stack with no layer, for an unknown cause. So the zero of these shifts is unsure by about that much, and those from the blank were mostly more negative than the measured ones.", "threshold_shift_of_all_cells_V": {"mean": -0.632, "standard_error": 0.084, "cells": 128, "mean_from_the_stack_with_no_layer": -0.367}, "r2SCAN": {"vacuum_step_hafnia_less_silica_eV": 0.677, "slab_gap_eV": 3.517, "highest_filled_state_shares": {"O": 0.96, "Si": 0.0, "Hf": 0.04, "Lu": 0.0, "Li": 0.0}, "lowest_empty_state_shares": {"O": 0.69, "Si": 0.24, "Hf": 0.0, "Lu": 0.03, "Li": 0.03}, "threshold_shift_V": -2.373, "largest_force_left_eV_per_angstrom": 0.066, "dopants": {"Li": {"effective_coordination_number": 3.32, "oxygen_bond_angstrom": 2.073, "share_of_its_oxygens_on_Si": 0.29, "share_of_its_oxygens_on_Hf": 0.64}, "Lu": {"effective_coordination_number": 4.31, "oxygen_bond_angstrom": 2.16, "share_of_its_oxygens_on_Si": 0.5, "share_of_its_oxygens_on_Hf": 0.43}}, "Si_O_Si_bridges": 45, "oxygens_on_one_Si": 6, "O_O_bonds": 0}, "structure_from_the_learned_potentials": {"cell_angstrom": [10.5, 10.5, 28.0], "elements": "O O O O O Si Si O O O O O O O Si O O Si O O O Si Si Si Si O O Si O O O Si O Si O O O O O O O Si O O O Si O Si O O Si Si O O Si O Si O O Si Si O O O Si O Si O O Si O Si O O O O Hf Hf O Hf Hf O O O O O O O O Hf O O Hf Hf O Hf O Hf Hf O O O Hf O Hf Hf O Hf O Hf O O O O Hf O Hf Hf O Hf O Hf O Hf O O O O O O O O O O O O O O O Hf Hf Hf O O O Lu Li O O O O O Lu Lu O O Li Lu Li Li", "tags": "0001000011000001111000010111010011111001001001101011111011010011100111102112122122111112222121222111112112221121221212221112111222121122212121121111111111111111", "positions_angstrom": [[8.595, 2.858, 5.096], [7.49, 2.323, 7.406], [4.572, 2.184, 7.691], [4.441, 4.387, 12.347], [8.938, 7.068, 8.348], [7.246, 3.088, 5.997], [4.482, 1.883, 6.102], [7.182, 4.684, 6.28], [5.994, 1.529, 12.708], [4.415, 0.195, 9.508], [0.291, 10.341, 7.761], [3.583, 8.041, 5.644], [9.866, 8.601, 6.055], [5.073, 6.066, 6.208], [10.054, 2.414, 5.698], [9.784, 4.743, 11.465], [1.864, 4.935, 11.936], [4.555, 1.797, 9.294], [3.425, 2.438, 10.333], [5.875, 2.416, 5.418], [7.478, 7.368, 6.246], [3.532, 6.531, 6.248], [8.811, 2.454, 8.328], [4.117, 8.272, 12.469], [6.568, 6.095, 6.783], [8.745, 3.789, 9.21], [2.194, 9.216, 10.375], [1.884, 1.883, 10.302], [2.935, 6.519, 7.769], [3.526, 5.091, 9.858], [10.207, 0.818, 5.36], [3.209, 9.513, 6.232], [0.9, 3.135, 10.214], [0.825, 9.752, 11.195], [1.24, 0.889, 11.432], [6.518, 9.629, 15.136], [9.006, 1.161, 9.239], [2.65, 5.409, 5.435], [6.499, 6.269, 8.404], [5.919, 2.347, 9.991], [4.184, 0.282, 5.856], [2.167, 3.931, 5.976], [0.997, 5.613, 9.54], [8.343, 9.506, 7.873], [10.048, 2.59, 7.308], [7.691, 6.806, 9.418], [2.633, 1.863, 13.963], [9.527, 10.202, 8.77], [7.561, 5.575, 10.521], [0.786, 3.398, 5.272], [3.414, 5.303, 11.563], [6.576, 8.317, 14.17], [10.097, 9.52, 10.116], [3.631, 6.886, 11.78], [0.749, 4.629, 10.828], [2.064, 4.099, 7.61], [2.927, 10.072, 9.207], [3.041, 9.163, 13.208], [1.741, 9.798, 5.636], [8.452, 4.206, 10.736], [8.673, 8.107, 7.079], [3.147, 9.31, 7.834], [0.402, 9.34, 12.646], [5.145, 8.963, 11.41], [6.747, 9.189, 11.324], [3.262, 2.797, 5.571], [2.335, 5.307, 8.681], [7.342, 8.146, 10.217], [7.183, 0.197, 10.896], [6.728, 1.72, 11.298], [7.317, 8.876, 12.806], [0.245, 10.005, 6.171], [3.983, 2.773, 22.837], [2.658, 9.598, 18.653], [2.64, 2.842, 19.207], [1.542, 2.772, 22.898], [8.886, 1.058, 18.745], [2.691, 4.522, 22.472], [9.191, 8.022, 20.883], [1.062, 10.025, 17.519], [0.103, 6.271, 21.373], [9.232, 9.777, 22.833], [5.061, 6.265, 19.274], [2.363, 1.189, 17.286], [5.116, 2.802, 19.142], [2.284, 4.414, 17.16], [9.485, 1.413, 14.407], [9.231, 2.776, 22.836], [6.79, 2.774, 22.89], [2.69, 1.022, 22.471], [6.471, 1.024, 21.072], [8.061, 6.251, 18.464], [7.937, 4.524, 22.464], [3.805, 4.603, 18.722], [1.542, 9.77, 22.896], [0.104, 2.774, 21.367], [9.194, 1.03, 20.88], [1.237, 2.792, 17.826], [3.81, 1.031, 18.749], [7.824, 9.828, 18.916], [5.144, 0.979, 17.27], [10.324, 1.218, 17.261], [2.69, 8.021, 22.473], [5.177, 9.755, 19.215], [0.946, 6.094, 17.254], [5.353, 6.274, 21.363], [6.467, 4.524, 21.074], [7.938, 8.023, 22.465], [0.224, 8.137, 17.488], [6.24, 2.871, 17.252], [3.943, 1.024, 20.886], [10.434, 6.153, 19.175], [6.791, 6.274, 22.889], [3.984, 9.776, 22.843], [9.082, 8.078, 18.72], [3.942, 8.028, 20.886], [3.975, 7.955, 18.781], [7.94, 1.024, 22.463], [1.219, 1.023, 21.082], [0.106, 9.772, 21.366], [10.323, 2.745, 19.316], [8.938, 4.442, 18.737], [2.645, 6.486, 18.476], [5.353, 2.774, 21.364], [7.733, 4.291, 16.795], [6.017, 2.564, 15.197], [7.763, 2.758, 18.832], [1.217, 4.524, 21.086], [1.544, 6.271, 22.904], [3.986, 6.274, 22.84], [10.327, 9.918, 19.229], [6.792, 9.775, 22.891], [1.435, 9.651, 15.537], [2.206, 6.844, 15.712], [9.188, 4.53, 20.881], [3.94, 4.528, 20.883], [9.232, 6.273, 22.845], [7.647, 1.013, 16.861], [1.219, 8.018, 21.084], [6.412, 9.786, 17.387], [5.352, 9.775, 21.368], [8.003, 6.272, 16.331], [10.312, 4.22, 17.252], [6.469, 8.025, 21.074], [4.756, 8.446, 16.946], [0.956, 0.591, 13.926], [3.465, 5.328, 16.007], [4.891, 4.393, 17.059], [7.821, 2.945, 11.512], [5.025, 7.858, 13.814], [2.028, 0.934, 8.994], [7.826, 8.232, 17.047], [4.459, 2.684, 13.703], [7.426, 1.057, 14.62], [7.217, 6.954, 14.652], [9.863, 6.376, 15.858], [5.533, 4.89, 9.772], [3.29, 8.561, 15.298], [9.465, 2.522, 15.966], [0.43, 7.827, 15.059]]}, "structure_after_r2SCAN": {"cell_angstrom": [10.5, 10.5, 28.0], "elements": "O O O O O Si Si O O O O O O O Si O O Si O O O Si Si Si Si O O Si O O O Si O Si O O O O O O O Si O O O Si O Si O O Si Si O O Si O Si O O Si Si O O O Si O Si O O Si O Si O O O O Hf Hf O Hf Hf O O O O O O O O Hf O O Hf Hf O Hf O Hf Hf O O O Hf O Hf Hf O Hf O Hf O O O O Hf O Hf Hf O Hf O Hf O Hf O O O O O O O O O O O O O O O Hf Hf Hf O O O Lu Li O O O O O Lu Lu O O Li Lu Li Li", "tags": "0001000011000001111000010111010011111001001001101011111011010011100111102112122122111112222121222111112112221121221212221112111222121122212121121111111111111111", "positions_angstrom": [[8.595, 2.858, 5.096], [7.49, 2.323, 7.406], [4.572, 2.184, 7.691], [4.587, 4.481, 12.165], [8.938, 7.068, 8.348], [7.246, 3.088, 5.997], [4.482, 1.883, 6.102], [7.182, 4.684, 6.28], [6.013, 1.536, 12.63], [4.428, 0.208, 9.494], [0.291, 10.341, 7.761], [3.583, 8.041, 5.644], [9.866, 8.601, 6.055], [5.073, 6.066, 6.208], [10.054, 2.414, 5.698], [9.832, 4.73, 11.492], [1.923, 4.97, 11.945], [4.562, 1.804, 9.281], [3.449, 2.459, 10.309], [5.875, 2.416, 5.418], [7.478, 7.368, 6.246], [3.532, 6.531, 6.248], [8.811, 2.454, 8.328], [4.214, 8.357, 12.412], [6.568, 6.095, 6.783], [8.784, 3.796, 9.202], [2.194, 9.219, 10.34], [1.912, 1.9, 10.281], [2.935, 6.519, 7.769], [3.504, 5.118, 9.85], [10.207, 0.818, 5.36], [3.209, 9.513, 6.232], [0.937, 3.156, 10.224], [0.85, 9.751, 11.194], [1.281, 0.896, 11.398], [6.778, 9.768, 14.979], [9.027, 1.168, 9.234], [2.65, 5.409, 5.435], [6.499, 6.269, 8.404], [5.925, 2.394, 9.969], [4.184, 0.282, 5.856], [2.167, 3.931, 5.976], [0.994, 5.62, 9.541], [8.343, 9.506, 7.873], [10.048, 2.59, 7.308], [7.68, 6.78, 9.399], [2.832, 2.014, 13.858], [9.527, 10.202, 8.77], [7.614, 5.578, 10.533], [0.786, 3.398, 5.272], [3.443, 5.395, 11.52], [6.752, 8.426, 14.066], [10.105, 9.537, 10.123], [3.638, 6.961, 11.81], [0.796, 4.648, 10.849], [2.064, 4.099, 7.61], [2.938, 10.086, 9.2], [3.197, 9.339, 13.107], [1.741, 9.798, 5.636], [8.51, 4.223, 10.731], [8.673, 8.107, 7.079], [3.147, 9.31, 7.834], [0.485, 9.357, 12.661], [5.209, 8.96, 11.281], [6.801, 9.209, 11.219], [3.262, 2.797, 5.571], [2.335, 5.307, 8.681], [7.381, 8.161, 10.131], [7.198, 0.225, 10.77], [6.756, 1.717, 11.244], [7.444, 8.918, 12.659], [0.245, 10.005, 6.171], [4.351, 2.972, 22.657], [3.014, 9.772, 18.434], [2.998, 3.038, 19.018], [1.91, 2.971, 22.718], [9.235, 1.251, 18.573], [3.059, 4.72, 22.292], [9.559, 8.22, 20.703], [1.378, 10.235, 17.38], [0.47, 6.47, 21.193], [9.6, 9.975, 22.653], [5.416, 6.452, 19.091], [2.712, 1.373, 17.117], [5.476, 2.997, 18.953], [2.655, 4.617, 16.967], [9.753, 1.653, 14.256], [9.599, 2.975, 22.656], [7.158, 2.972, 22.71], [3.058, 1.22, 22.291], [6.839, 1.223, 20.892], [8.407, 6.418, 18.28], [8.305, 4.722, 22.284], [4.157, 4.801, 18.552], [1.909, 9.969, 22.716], [0.472, 2.972, 21.187], [9.562, 1.228, 20.7], [1.601, 2.994, 17.636], [4.16, 1.22, 18.571], [8.177, 10.012, 18.759], [5.487, 1.161, 17.094], [10.66, 1.43, 17.083], [3.058, 8.219, 22.293], [5.528, 9.942, 19.034], [1.281, 6.295, 17.069], [5.72, 6.473, 21.183], [6.834, 4.723, 20.893], [8.306, 8.221, 22.285], [0.568, 8.326, 17.334], [6.586, 3.075, 17.104], [4.311, 1.223, 20.706], [10.784, 6.344, 18.988], [7.158, 6.473, 22.709], [4.352, 9.975, 22.663], [9.428, 8.259, 18.549], [4.31, 8.226, 20.706], [4.319, 8.129, 18.624], [8.308, 1.223, 22.283], [1.587, 1.221, 20.902], [0.474, 9.97, 21.186], [10.69, 2.953, 19.13], [9.316, 4.627, 18.575], [2.992, 6.674, 18.294], [5.721, 2.972, 21.184], [8.126, 4.429, 16.575], [6.334, 2.745, 15.038], [8.12, 2.953, 18.653], [1.585, 4.723, 20.906], [1.911, 6.47, 22.724], [4.354, 6.473, 22.66], [10.671, 10.12, 19.055], [7.159, 9.973, 22.711], [1.676, 9.847, 15.403], [2.54, 7.075, 15.553], [9.556, 4.728, 20.701], [4.307, 4.726, 20.703], [9.6, 6.472, 22.664], [7.978, 1.16, 16.705], [1.587, 8.216, 20.904], [6.75, 9.945, 17.258], [5.72, 9.973, 21.187], [8.323, 6.436, 16.171], [10.674, 4.428, 17.06], [6.836, 8.223, 20.894], [5.108, 8.596, 16.791], [1.159, 0.739, 13.832], [3.857, 5.647, 15.916], [5.269, 4.613, 16.889], [7.835, 2.956, 11.47], [5.182, 7.995, 13.726], [2.052, 0.956, 8.968], [8.17, 8.409, 16.877], [4.662, 2.834, 13.684], [7.732, 1.214, 14.56], [7.38, 7.055, 14.542], [10.169, 6.589, 15.674], [5.54, 4.387, 10.474], [3.564, 8.825, 15.23], [9.754, 2.983, 15.763], [0.694, 8.054, 14.847]]}, "run_times": ["melt and quench of 2 cells with the learned potential PET-MAD, 64 runs (160 atoms): 1,886 to 5,383 s each on 4 vCPUs (AMD EPYC, Intel Xeon).", "r²SCAN relaxation, 128 runs (160 atoms): 102 to 1,441 s each on 16 vCPUs (AMD EPYC, Intel Xeon).", "HSE06 single point, 4 runs (160 atoms): 375 to 519 s each on 16 vCPUs (AMD EPYC)."]}